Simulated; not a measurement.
{"film": "amorphous In–Ga oxide (In:Ga = 2:1)", "defect": "none", "method": "Plane-wave PAW DFT in VASP 6.6.1, with the potentials In_d, Ga_d_GW, Zn, O and H, at 450 eV, in a periodic amorphous cell of about 72 metal atoms, made self-consistent at the one k-point (¼, ¼, ¼). Each run begins with a rough one in PBEsol, which in a charged cell gives a BRMIX warning, as it starts from neutral atoms. Every run is a single point at a structure that r²SCAN relaxed in our DFT code, in a cell that a learned potential had quenched. r²SCAN and LAK are meta-GGAs, and HSE06 is a screened hybrid. A quadrupole coupling, as NMR sees it, is C_Q = eQV_zz/h, where V_zz is the largest principal value in size of the electric field gradient at the nucleus, with the atoms at rest and no spin. η is that tensor's asymmetry, from 0 to 1, and near 1 the sign of C_Q means little. Q is 2.85783 for ²H, −25.58 for ¹⁷O, 772 for ¹¹⁵In, 107 for ⁷¹Ga and 122 for ⁶⁷Zn, in mb (Pyykkö, Mol. Phys. 116, 1328, 2018), the last good to 8%. The cores are frozen, so their polarisation is left out. Semicore r²SCAN frees the s and p shells under the metals' d shells, with their _sv_GW potentials at 520 eV. In, Ga and Zn count as bonded to O within 2.65, 2.35 and 2.5 Å, and to H within 2.45, 2.2 and 2.25, and H to O within 1.3.", "film's_making": "The film is modelled by 8 cubic, periodic and stoichiometric cells of 180 atoms, with no surface and no hydrogen of their own. A learned potential cooled each from a melt, at 10 K/ps from 1,900 to 700 K, at no pressure. r²SCAN relaxed the cells to zero pressure, though a cube keeps a shear stress of about 1 GPa, and aged them: it put a vacancy (neutral, and +2) or a proton at each O, or a hydride beside each metal atom, relaxed, undid that and relaxed again, and kept any form that was over 0.04 eV lower with no O–O or metal–metal bond. A wider search can still find lower ones. A sputtered or ALD film isn't made so, and its structure may differ.", "known_errors": "Against PySCF's r²SCAN with all electrons in 11 small molecules, the gradients at In, Ga and Zn were on average 10 to 12% too small with the usual potentials, and 2 to 4% with semicore ones, which free the next s and p shells. With either they were about 4% too small at O, and 3% too large at H. In four cells of amorphous InGaZnO₄, semicore potentials raised In's by 10%, Ga's by 9% and Zn's by 4%. No value here is corrected for that. In five defects' cells with the usual potentials, a cutoff of 600 eV or four k-points moved an element's in r²SCAN by under 1% on average. No larger cell was tried, and no second code has repeated a film.", "lab_check": "Against seven measured couplings of Zn, Ga and O in crystalline oxides and hydroxides, r²SCAN's median miss was 20%, which misses our bar of 15%, LAK's 20% and HSE06's 18%. r²SCAN's were 20 to 26% too small at three Ga, 43% at the one Zn, and up to 17% too large at three O. With semicore potentials, which we tried afterwards, its median miss was 18%. We found none at In or H, or in a film.", "series": "Quadrupole couplings: perfect cells of amorphous In–Ga oxide (In:Ga = 2:1)", "cell": {"name": "cell 8", "atoms": "In48 Ga24 O108", "side_Å": 13.11, "film's_density_g/cm³": 6.44}, "¹¹⁵In": {"columns": "the atom (and its neighbours), its shortest and longest bonds in Å, C_Q in MHz in r²SCAN, LAK, HSE06 and semicore r²SCAN, and η in r²SCAN", "rows": ["0 (6 O) 2.07 2.37 -199 -197 -208 -198 0.29", "1 (5 O) 2.06 2.25 216 214 226 240 0.83", "2 (5 O) 2.00 2.18 146 145 154 155 0.84", "3 (6 O) 2.10 2.43 -199 -197 -210 -220 0.56", "4 (6 O) 2.00 2.56 -281 -280 -295 -290 0.16", "5 (5 O) 2.10 2.24 272 268 286 302 0.11", "6 (6 O) 2.10 2.30 232 228 243 249 0.75", "7 (5 O) 2.05 2.27 -187 -185 -196 -199 0.89", "8 (5 O) 2.00 2.18 140 139 147 148 0.62", "9 (6 O) 2.16 2.31 215 212 227 237 0.21", "10 (5 O) 2.07 2.23 146 144 154 169 0.96", "11 (6 O) 2.08 2.41 310 309 325 329 0.34", "12 (6 O) 2.04 2.48 -188 -187 -196 -187 0.28", "13 (6 O) 2.15 2.41 -146 -144 -153 -156 0.65", "14 (6 O) 2.12 2.34 -218 -216 -229 -245 0.31", "15 (5 O) 2.10 2.28 151 -150 159 -171 0.99", "16 (6 O) 2.07 2.23 170 168 180 177 0.71", "17 (6 O) 2.03 2.57 -388 -385 -411 -415 0.12", "18 (6 O) 2.05 2.52 340 337 356 362 0.38", "19 (5 O) 2.05 2.29 -251 -249 -265 -264 0.62", "20 (6 O) 2.12 2.40 141 140 147 164 0.87", "21 (5 O) 2.07 2.13 149 147 156 167 0.91", "22 (5 O) 2.08 2.15 225 221 237 236 0.06", "23 (6 O) 2.09 2.42 -233 -231 -248 -262 0.83", "24 (5 O) 2.04 2.23 301 298 315 324 0.83", "25 (6 O) 2.09 2.48 257 255 271 280 0.75", "26 (6 O) 2.11 2.39 -214 -213 -225 -221 0.23", "27 (6 O) 2.04 2.38 -225 -225 -237 234 0.97", "28 (7 O) 2.08 2.38 -254 -254 -266 -254 0.25", "29 (6 O) 2.06 2.65 220 219 229 246 0.94", "30 (6 O) 2.03 2.28 -241 -239 -252 -248 0.62", "31 (7 O) 2.06 2.55 177 176 184 186 0.91", "32 (5 O) 2.07 2.33 378 375 396 423 0.78", "33 (6 O) 2.14 2.35 175 175 185 195 0.99", "34 (7 O) 2.10 2.44 -196 -194 -205 186 0.89", "35 (6 O) 2.16 2.39 187 185 197 211 0.13", "36 (6 O) 2.13 2.43 247 245 259 279 0.29", "37 (7 O) 2.07 2.47 -248 -247 -261 -260 0.91", "38 (6 O) 2.10 2.31 -155 -155 -161 -161 0.81", "39 (6 O) 2.16 2.28 -123 -120 -130 -144 0.94", "40 (6 O) 2.09 2.38 -205 -202 -215 -214 0.45", "41 (6 O) 2.12 2.65 -250 -248 -263 -285 0.52", "42 (6 O) 2.08 2.42 295 292 309 330 0.38", "43 (5 O) 2.04 2.28 -186 -184 -197 -209 0.81", "44 (6 O) 2.11 2.26 114 112 120 130 0.43", "45 (5 O) 2.01 2.63 -340 -337 -359 -366 0.54", "46 (6 O) 2.12 2.25 -121 -121 -127 -124 0.78", "47 (6 O) 2.10 2.29 170 167 176 187 0.71"], "mean_size_of_C_Q_MHz": {"all": {"r²SCAN": 217, "LAK": 215, "HSE06": 228, "semicore r²SCAN": 234}, "the 14 with 5 O": {"r²SCAN": 221, "LAK": 218, "HSE06": 232, "semicore r²SCAN": 241}, "the 30 with 6 O": {"r²SCAN": 215, "LAK": 214, "HSE06": 226, "semicore r²SCAN": 233}, "the 4 with 7 O": {"r²SCAN": 218, "LAK": 218, "HSE06": 229, "semicore r²SCAN": 221}}}, "⁷¹Ga": {"columns": "the atom (and its neighbours), its shortest and longest bonds in Å, C_Q in MHz in r²SCAN, LAK, HSE06 and semicore r²SCAN, and η in r²SCAN", "rows": ["48 (4 O) 1.84 1.89 -13.9 -13.8 -14.4 -15.6 0.52", "49 (5 O) 1.92 1.98 20.2 20.3 20.9 22.3 0.34", "50 (4 O) 1.83 1.87 14.7 14.8 15.2 16.0 0.56", "51 (6 O) 1.86 2.17 -26.3 -26.7 -27.1 -28.0 0.57", "52 (4 O) 1.78 1.87 14.9 15.1 15.5 16.0 0.97", "53 (4 O) 1.85 1.96 17.2 17.5 17.7 18.5 0.78", "54 (5 O) 1.89 2.07 -10.4 -10.6 -10.8 -11.8 0.86", "55 (4 O) 1.84 1.87 -2.6 -2.7 -2.8 -2.8 0.58", "56 (4 O) 1.84 1.91 11.7 11.6 12.0 13.0 0.69", "57 (4 O) 1.82 1.86 16.1 16.2 16.5 17.3 0.27", "58 (5 O) 1.87 2.14 15.4 15.5 16.0 16.7 0.55", "59 (5 O) 1.82 2.13 -23.1 -23.3 -23.9 -24.6 0.24", "60 (5 O) 1.83 2.23 21.4 21.6 22.2 22.5 0.21", "61 (5 O) 1.85 2.12 -6.7 -6.7 -6.9 -7.1 0.54", "62 (4 O) 1.82 1.91 17.3 17.4 18.0 19.1 0.82", "63 (4 O) 1.88 1.93 -17.5 -17.7 -18.0 -18.0 0.74", "64 (6 O) 1.93 2.30 20.8 21.1 21.3 22.6 0.40", "65 (5 O) 1.87 2.02 -10.7 -10.8 -11.0 -11.1 0.07", "66 (5 O) 1.89 1.98 -10.5 -10.7 -10.9 -11.7 0.73", "67 (4 O) 1.81 1.89 21.5 21.6 22.1 23.9 0.59", "68 (5 O) 1.88 2.06 -17.5 -17.8 -18.3 -19.8 0.43", "69 (5 O) 1.86 2.05 -8.8 -9.0 -9.2 -9.4 0.60", "70 (5 O) 1.86 2.01 -9.5 -9.5 -10.0 -9.9 0.39", "71 (5 O) 1.84 2.05 -10.9 -11.1 -11.4 -12.0 0.65"], "mean_size_of_C_Q_MHz": {"all": {"r²SCAN": 15.0, "LAK": 15.1, "HSE06": 15.5, "semicore r²SCAN": 16.2}, "the 10 with 4 O": {"r²SCAN": 14.7, "LAK": 14.8, "HSE06": 15.2, "semicore r²SCAN": 16.0}, "the 12 with 5 O": {"r²SCAN": 13.8, "LAK": 13.9, "HSE06": 14.3, "semicore r²SCAN": 14.9}}}, "¹⁷O": {"columns": "the atom (and its neighbours), its shortest and longest bonds in Å, C_Q in MHz in r²SCAN, LAK, HSE06 and semicore r²SCAN, and η in r²SCAN", "rows": ["72 (In4) 2.07 2.39 1.00 0.88 1.07 1.00 0.58", "73 (In4) 2.11 2.37 1.93 1.81 2.05 1.91 0.50", "74 (In4) 2.11 2.26 -2.45 -2.30 -2.56 -2.43 0.72", "75 (In2Ga2) 1.88 2.31 2.90 2.76 3.03 2.90 0.21", "76 (In2Ga) 1.86 2.14 5.34 4.98 5.59 5.34 0.73", "77 (In2Ga) 1.93 2.15 3.77 3.47 3.96 3.78 0.58", "78 (In2Ga2) 1.91 2.33 1.57 1.48 1.60 1.56 0.28", "79 (In2Ga) 1.93 2.13 5.67 5.35 5.86 5.67 0.34", "80 (In3Ga) 1.87 2.43 -2.99 -2.88 -3.09 -2.99 0.36", "81 (In2Ga) 1.84 2.13 6.15 5.76 6.39 6.15 0.25", "82 (In3Ga) 1.89 2.40 1.53 1.39 1.69 1.54 0.86", "83 (In3Ga) 1.86 2.32 -3.49 -3.40 -3.55 -3.51 0.81", "84 (In3) 2.12 2.18 -4.84 -4.56 -5.12 -4.83 0.99", "85 (In3Ga) 1.91 2.63 3.57 3.36 3.77 3.58 0.54", "86 (In3Ga) 2.08 2.15 -2.64 -2.46 -2.79 -2.62 0.60", "87 (In2Ga) 1.88 2.55 -5.05 -4.78 -5.29 -5.07 0.85", "88 (In3Ga) 2.01 2.22 -2.06 -1.93 -2.12 -2.06 0.60", "89 (In3Ga) 1.98 2.27 2.89 2.80 2.93 2.89 0.61", "90 (In3) 2.03 2.13 4.83 4.49 5.10 4.82 0.35", "91 (In2Ga2) 1.99 2.48 2.37 2.28 2.41 2.37 0.46", "92 (InGa2) 1.89 2.11 4.56 4.41 4.67 4.57 0.39", "93 (In4) 2.06 2.42 2.24 2.07 2.36 2.22 0.94", "94 (InGa2) 1.83 2.17 6.26 5.92 6.45 6.28 0.08", "95 (In3) 2.08 2.19 2.50 2.29 2.70 2.50 0.69", "96 (InGa2) 1.85 2.18 6.91 6.59 7.08 6.93 0.19", "97 (In4) 2.12 2.33 1.91 1.70 2.09 1.91 0.63", "98 (In4) 2.11 2.44 2.73 2.56 2.86 2.72 0.45", "99 (In2Ga2) 1.85 2.23 2.85 2.60 3.03 2.85 0.41", "100 (In3Ga) 1.96 2.34 3.00 2.80 3.17 3.00 0.78", "101 (In2Ga) 1.78 2.14 5.27 4.86 5.52 5.28 0.32", "102 (In3) 2.04 2.10 4.42 4.11 4.62 4.42 0.33", "103 (In2Ga2) 1.84 2.52 -3.92 -3.80 -4.02 -3.93 0.70", "104 (In3Ga) 1.94 2.31 2.76 2.59 2.85 2.74 0.41", "105 (In3Ga) 1.97 2.23 1.62 1.54 1.69 1.61 0.61", "106 (In4) 2.15 2.32 -2.91 -2.74 -3.07 -2.89 0.37", "107 (In3Ga) 1.98 2.32 3.03 2.87 3.14 3.02 0.78", "108 (In3) 2.09 2.22 5.94 5.57 6.23 5.94 0.49", "109 (In4) 2.13 2.23 -1.55 -1.53 -1.60 -1.55 0.88", "110 (In4) 2.12 2.27 3.73 3.51 3.97 3.73 0.15", "111 (In2Ga) 1.86 2.11 3.57 3.27 3.78 3.56 0.33", "112 (In3Ga) 1.97 2.20 2.81 2.72 2.87 2.80 0.62", "113 (In3Ga) 1.93 2.27 -2.35 -2.29 -2.37 -2.36 0.50", "114 (In2Ga2) 1.90 2.33 -1.95 -1.80 -2.08 -1.96 0.44", "115 (In2Ga) 1.85 2.12 5.90 5.47 6.18 5.90 0.05", "116 (In3) 2.04 2.09 5.26 4.78 5.57 5.25 0.49", "117 (InGa2) 1.83 2.25 5.48 5.15 5.70 5.50 0.31", "118 (In3Ga) 1.86 2.37 -2.61 -2.49 -2.69 -2.62 0.62", "119 (InGa2) 1.98 2.05 5.24 4.92 5.43 5.24 0.51", "120 (In3Ga) 1.87 2.41 1.86 1.74 1.97 1.85 0.80", "121 (In2Ga2) 1.86 2.26 -2.42 -2.34 -2.49 -2.44 0.63", "122 (In2Ga2) 1.89 2.37 -2.58 -2.50 -2.64 -2.58 0.93", "123 (In3) 2.00 2.19 4.64 4.22 4.96 4.64 0.55", "124 (In2Ga2) 1.91 2.30 3.34 3.17 3.45 3.34 0.39", "125 (InGa2) 1.83 2.15 5.29 4.88 5.56 5.30 0.11", "126 (In3Ga) 2.01 2.26 -2.43 -2.29 -2.57 -2.43 0.56", "127 (In3Ga) 1.97 2.41 -2.97 -2.72 -3.17 -2.96 0.73", "128 (In2Ga) 1.87 2.07 3.96 3.64 4.22 3.96 0.33", "129 (In2Ga) 1.87 2.14 3.37 3.19 3.47 3.37 0.69", "130 (In3Ga) 1.90 2.65 2.43 2.31 2.49 2.44 0.93", "131 (In4Ga) 1.95 2.56 1.73 1.69 1.78 1.73 0.88", "132 (InGa2) 1.84 2.18 -3.84 -3.64 -3.96 -3.85 0.87", "133 (InGa3) 1.95 2.38 -2.20 -2.11 -2.28 -2.20 0.84", "134 (In2Ga) 1.86 2.07 5.41 5.05 5.63 5.41 0.46", "135 (In3Ga) 1.98 2.14 1.77 1.76 1.79 1.77 0.55", "136 (In2Ga) 1.87 2.14 3.92 3.65 4.10 3.91 0.63", "137 (In4) 2.16 2.34 1.50 1.34 1.61 1.49 0.28", "138 (In2Ga2) 1.85 2.29 -2.36 -2.30 -2.45 -2.39 0.55", "139 (In3Ga) 1.86 2.38 2.24 -2.12 2.34 -2.24 0.99", "140 (In2Ga) 1.84 2.57 4.44 4.16 4.65 4.44 0.87", "141 (In2Ga) 1.82 2.35 -3.72 -3.54 -3.86 -3.73 0.62", "142 (In2Ga) 1.81 2.28 5.01 4.70 5.24 5.02 0.52", "143 (In4) 2.07 2.28 1.52 1.42 1.62 1.51 0.75", "144 (In3) 2.00 2.04 5.11 4.70 5.38 5.10 0.18", "145 (In3Ga) 1.89 2.28 2.85 2.81 2.86 2.86 0.76", "146 (In4) 2.07 2.44 -0.82 -0.75 -0.86 -0.81 0.63", "147 (In3Ga) 1.84 2.51 -3.19 -3.01 -3.33 -3.19 0.68", "148 (In3Ga) 1.91 2.43 3.95 3.72 4.10 3.94 0.56", "149 (In3Ga) 2.13 2.19 3.30 3.23 3.37 3.29 0.91", "150 (In2Ga2) 1.90 2.22 2.50 2.39 2.59 2.50 0.83", "151 (In3Ga) 2.05 2.25 -3.22 -3.09 -3.33 -3.20 0.56", "152 (In4) 2.08 2.33 3.07 2.82 3.30 3.05 0.22", "153 (In3) 2.07 2.24 -3.94 -3.76 -4.18 -3.93 0.41", "154 (In2Ga) 1.82 2.08 5.78 5.33 6.06 5.77 0.17", "155 (In2Ga) 1.84 2.11 4.69 4.40 4.87 4.69 0.64", "156 (In2Ga) 1.90 2.22 2.77 2.62 2.88 2.77 0.40", "157 (Ga3) 1.89 2.01 5.39 5.13 5.54 5.40 0.42", "158 (In3Ga) 1.90 2.39 -3.40 -3.33 -3.45 -3.40 0.50", "159 (In4) 2.08 2.47 -1.71 -1.54 -1.87 -1.71 0.69", "160 (In4) 2.16 2.23 -3.70 -3.53 -3.85 -3.67 0.75", "161 (In3Ga) 1.86 2.31 -2.61 -2.45 -2.70 -2.60 0.49", "162 (In2Ga2) 1.84 2.31 -1.59 -1.49 -1.68 -1.59 0.17", "163 (InGa2) 1.90 2.18 -3.84 -3.72 -3.92 -3.85 0.38", "164 (In3Ga) 1.89 2.65 4.65 4.47 4.80 4.65 0.26", "165 (InGa2) 1.86 2.22 4.91 4.54 5.17 4.92 0.49", "166 (In2Ga2) 1.89 2.42 2.42 2.33 2.50 2.42 0.52", "167 (In2Ga) 1.82 2.17 3.37 3.24 3.50 3.39 0.19", "168 (In4) 2.10 2.27 -1.73 -1.59 -1.89 -1.72 0.77", "169 (In2Ga2) 1.97 2.38 3.16 2.97 3.29 3.14 0.63", "170 (In3Ga) 1.94 2.34 -2.51 -2.44 -2.55 -2.51 0.24", "171 (In3Ga) 1.89 2.36 -2.46 -2.38 -2.49 -2.46 0.53", "172 (In3Ga) 1.86 2.39 3.72 3.54 3.87 3.71 0.48", "173 (In4) 2.16 2.21 -1.98 -1.92 -2.05 -1.98 0.42", "174 (In2Ga) 1.85 2.09 5.34 4.94 5.59 5.34 0.10", "175 (In2Ga2) 1.90 2.28 -3.61 -3.43 -3.74 -3.61 0.07", "176 (In2Ga) 1.87 2.29 4.40 4.11 4.62 4.40 0.63", "177 (InGa2) 1.86 2.17 -4.89 -4.68 -5.04 -4.91 0.95", "178 (In2Ga) 1.88 2.13 -3.42 -3.22 -3.58 -3.44 0.87", "179 (InGa2) 1.87 2.29 2.37 2.24 2.48 2.39 0.41"], "mean_size_of_C_Q_MHz": {"all": {"r²SCAN": 3.4, "LAK": 3.21, "HSE06": 3.55, "semicore r²SCAN": 3.4}, "the 43 with 3 metals": {"r²SCAN": 4.67, "LAK": 4.37, "HSE06": 4.88, "semicore r²SCAN": 4.67}, "the 64 with 4 metals": {"r²SCAN": 2.58, "LAK": 2.45, "HSE06": 2.69, "semicore r²SCAN": 2.58}}}, "run_times": ["r²SCAN ground state, with core levels and field gradients, in VASP (180 atoms): 670 s on 16 vCPUs (Intel Xeon).", "LAK ground state, with core levels and field gradients, in VASP (180 atoms): 780 s on 16 vCPUs (Intel Xeon).", "HSE06 ground state, with core levels and field gradients, in VASP (180 atoms): 2,952 s on 16 vCPUs (Intel Xeon).", "semicore r²SCAN ground state, with core levels and field gradients, in VASP (180 atoms): 3,200 s on 16 vCPUs (AMD EPYC)."]}